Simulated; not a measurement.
{"formula": "Na2Ba2UO2S4", "space_group": "P-1", "property": "point defect", "of": {"defect": "La on Ba's site"}, "method": {"name": "r²SCAN supercell at one k-point, searched from several starting structures in PBEsol, relaxed in VASP, given its energies by single points in our DFT code, corrected for its size, and set against HSE06's band edges", "program": "VASP 6.6.1 for the supercells' structures, with our DFT code for their energies, our DFT code for the band edges and the permittivity, and pydefect 0.10.1 for the correction", "known_error": "Twenty donors' levels were 0.15 eV from measured ones on average, but the seven deeper than 0.1 eV were 0.4 off and the worst 1.4; formation energies were 0.5 eV off for Schottky and Frenkel pairs, nearly all in halides, and a like calculation of neutral oxygen vacancies was 0.8 eV off. All those tests but the oxygen vacancies' had VASP's energies for the supercells, and not our DFT code's. The cells weren't relaxed again in our DFT code, which would usually change the energies only slightly. A capture's relaxation and emission peak are more sensitive to that."}, "notes": ["Charges from +1 to −1 were calculated, in a supercell of 55 atoms whose images lie 10.6 Å apart. There, at one mean-value k-point, away from Γ, VASP relaxed ten defect structures with PBEsol, and then, with r²SCAN, the best at each charge that the defect held. A relaxation stops, often at its first step in the second functional, once it is predicted to gain under 4 meV more in the first or 8 meV in the second, and that gain is counted. One that runs out of steps may have up to 50 meV left. The size correction (after Kumagai and Oba) uses a static permittivity of 10.6 to 15.3 by axis.", "The remaining notes are on the crystal's structure and ground state.", "The gap in r²SCAN is typically 20 to 30% too narrow, by our tests."], "caution": "Some of these results are doubtful; see the notes after them.", "structure": {"cell": {"a": 6.394, "b": 6.744, "c": 6.793, "alpha": 81.21, "beta": 67.13, "gamma": 72.77}, "sites": [["Na", "2i", 0.1291, 0.4063, 0.2104], ["Ba", "2i", 0.4187, 0.8095, 0.3247], ["U", "1a", 0, 0, 0], ["O", "2i", 0.2353, 0.0845, 0.0445], ["S", "2i", 0.1016, 0.1988, 0.6177], ["S", "2i", 0.319, 0.6576, 0.8196]], "relaxed_in": "r²SCAN", "starting_structure": "a measured one from the Crystallography Open Database"}, "values": {"host_band_gap_eV": 2.56, "stable_charges": [1, 0], "further_charges_may_be_stable": true, "transition_levels": [{"charges": "+1/0", "above_valence_band_eV": 1.77, "below_conduction_band_eV": 0.79, "kind": "electron localised at the defect"}], "formation_energy_with_fermi_level_at_valence_band_top_eV": {"+1": -1.11, "0": 0.66}, "formation_energy_with_fermi_level_in_mid_gap_eV": 0.17, "growth_for_these_energies": {"favours_the_defect": "most", "chemical_potentials_from_elements_at_0_K_eV": {"La": -5.75, "Ba": -4.47}, "in_equilibrium_with": ["solid NaUO₃ from the Materials Project", "solid NaBa₃US₆ (structure by analogy)", "solid NaLaS₂ from the Materials Project"]}, "unpaired_electrons": {"+1": 0, "0": 1}, "capture_of_a_carrier": {"charge_before": 0, "captures": "hole", "zero_phonon_line_eV": 1.77, "relaxation_energy_eV": 0.48, "mean_phonon_energy_meV": 48, "huang_rhys_factor": 9.9, "classical_barrier_to_nonradiative_capture_eV": 0.86, "emission_peak_if_radiative_eV": 1.29, "emission_width_at_300_K_eV": 0.42}}, "ground_state": {"method": "r²SCAN", "program": "our DFT code", "energy_above_hull_meV_per_atom": 0, "magnetic_order": "none"}, "notes_on_the_results": {"notes": ["Those differ slightly, which adds to the error of any difference between the runs, and can by itself fail a check.", "Aligned by the mean electrostatic potential, HSE06's valence-band top lies 0.34 eV below r²SCAN's, and its conduction-band bottom 0.79 eV above r²SCAN's, whose gap is 1.42 eV with the supercell's settings. These values leave out spin–orbit coupling, which narrows the ground state's gap by 0.07 eV. Unless it is said below, a deep level stays put while those edges move, so its depth changes by that edge's shift.", "The formation energies and levels are from single points in our DFT code with r²SCAN, at the same k-point, on the structures that VASP relaxed: the perfect cell's and the defect's at a charge of +1, and also as the trapped electron distorts it. The elements' energies are our DFT code's too, as the chemical potentials are. The structures, the spins, the orbitals that decide which states count and the relaxation that follows a capture are VASP's. So are r²SCAN's own gap and band edges above, and the energy by which the perfect crystal traps a carrier, which therefore compares only roughly with the energies here.", "At the level (+1/0) the electron is localised on a single U (one with 2 O and 4 S neighbours). Its energy is taken from the orbital that it fills, in the distorted cell with that orbital empty, since r²SCAN would spread it out, and moves with the conduction-band bottom from r²SCAN to HSE06. It isn't known whether the defect can turn negative, since no starting structure put a second electron into the first one's distortion.", "At a charge of +1, it has 2 O at 2.57 Å and 5 S at 3.00 to 3.06 Å, where Ba had 2 O at 2.79 Å and 5 S at 3.20 to 3.23 Å. At a charge of 0 the defect has the localised electron. 100% of its orbital is on one U. The U's 2 bonds to O, of 1.90 to 1.93 Å, lengthen by 0.04 Å, and its 4 bonds to S, of 2.66 Å, lengthen by 0.06 Å.", "At a charge of 0 the defect can capture a hole from the valence-band top, which frees 1.77 eV. The atoms then move, by 2.1 amu^½ Å in mass-weighted distance, and give 0.48 eV to phonons, so the emission peaks at 1.29 eV. Of that relaxation, 0.22 eV is the correction for the cell's size, mostly for the ions' polarisation beyond it. The motion and its forces are only those within the cell. By the forces that set off that motion, the phonons' mean energy is 48 meV, and so the Huang–Rhys factor is 9.9. That makes the band 0.36 eV wide at half its height in the cold, and 0.42 eV at 300 K. The two states' parabolas cross 0.86 eV up, which is the classical barrier to capture without light. Any error in HSE06's gap passes into these energies. Stiff modes rule the phonons' mean energy, so the Huang–Rhys factor is a lower bound. The hole is taken from its band's edge, though by this method it first traps itself in this crystal, by 0.33 eV, which would lower the zero-phonon line by as much. In our tests in GaN, this method's emission peaks were 0.15 to 0.9 eV too low.", "Where La has a partly filled d or f shell, its levels are less sure, since r²SCAN misplaces such a shell. Much of the conduction-band bottom lies on U, whose 5f levels r²SCAN misplaces, so the defect's levels are less sure than usual. At a charge of −1 the extra electrons spread widely from each of the search's usual starting structures that settled in PBEsol, whose conduction band lies too low. A DX centre isn't ruled out.", "By this method an electron also traps itself in the perfect crystal, by 0.49 eV, so no more than the rest of its depth binds it to the defect.", "O₂ is taken as no richer than at 1000 K and 1 bar, and all else is at 0 K. With the Fermi level less than 1.11 eV above the valence-band top its energy is below zero, so it would form until it had pushed the Fermi level back.", "Only the nearest neighbours are listed, so longer bonds may be left out. HSE06 often makes so wide a gap too narrow, by a few tenths of an eV or, in the widest, by over 2 eV, so levels may lie further from one edge or both than is given, and one just inside the true gap may be missed. The edges' error also passes into the formation energies of charged states, and of those with a shallow or localised carrier."]}, "run_times": {"this_property": ["Our DFT code, r²SCAN single point (11 atoms, 36 k-points): 7 s on 4 vCPUs (AMD EPYC).", "Our DFT code, HSE06 single point with band energies (11 atoms, 75 k-points, bands at 4 k-points): 3.0 min on 32 vCPUs (AMD EPYC).", "Our DFT code, r²SCAN single point with band energies (11 atoms, 80 k-points, bands at 4 k-points): 20 s on 4 vCPUs (AMD EPYC).", "Our DFT code, r²SCAN DFPT Γ-point phonons, permittivity and Born charges with their ground state (11 atoms, 120 k-points, 288-point k-mesh for the field's response in a reduced basis, 8×8×8 k-mesh for the sum of the electric susceptibility): 7.3 min on 16 vCPUs (AMD EPYC).", "pydefect, finite-size charge corrections, 16 runs: 2 to 3 s each on 4 vCPUs, summing to 33 s.", "Our DFT code, r²SCAN single point, 3 runs (55 atoms, 1 k-point): from 50 s (charged cell) to 1.7 min on 4 vCPUs (Intel Xeon), summing to 3.5 min.", "Our DFT code, r²SCAN single point with band energies (11 atoms, 80 k-points, bands at 15 k-points): 42 s on 4 vCPUs (Intel Xeon).", "Its runs, timed or not, include those on the perfect crystal, and any on an element, but not those behind its hull of competing phases."]}}